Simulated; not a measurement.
{"formula": "LaOBr", "space_group": "P4/nmm", "property": "relaxed structure and ground state", "method": {"name": "PBE", "program": "VASP 6.6.1", "in_general": "The crystal is relaxed with density functional theory in VASP, a plane-wave PAW code, using PBE, a GGA functional, with spin. DFT starts from a learned potential's guess (PET-MAD or PET-OMat) where that lies near the starting structure, and from the starting structure too where the guess goes far. A few collinear magnetic orders are tried wherever a moment survives, and the relaxation keeps the starting symmetry unless such an order lowers it. All this is at 0 K, for perfectly ordered crystals, without zero-point energy, spin–orbit coupling, a Hubbard U or long-range dispersion forces. VASP gives the energies, forces and stresses, and our own optimiser moves the atoms and the cell, with the stress corrected for the finite cutoff."}, "structure": {"origin_choice": 2, "cell": {"a": 4.086, "c": 8.845}, "sites": [["La", "2c", 0.25, 0.25, 0.1388], ["O", "2a", 0.75, 0.25, 0], ["Br", "2c", 0.25, 0.25, 0.6759]], "relaxed_in": "PBE", "starting_structure": "a measured one from the Crystallography Open Database", "before_relaxation": {"space_group": "P4/nmm", "origin_choice": 2, "cell": {"a": 4.159, "c": 7.392}, "sites": [["La", "2c", 0.25, 0.25, 0.1622], ["O", "2a", 0.75, 0.25, 0], ["Br", "2c", 0.25, 0.25, 0.6349]]}}, "values": {"volume_Å3_per_atom": 24.62, "density_g_per_cm3": 5.28, "formation_energy_eV_per_atom": -2.99, "band_gap_eV": 3.93, "least_direct_gap_eV": 3.93, "magnetic_order": "none"}, "measured": ["Measured at an unlisted temperature: a = 4.159 Å and c = 7.392 Å (Haeuseler and Jung, Materials Research Bulletin 21, 1291, 1986; COD 1530049). The relaxed volume is 15.5% larger. In the measured cell, the relaxed fractional coordinates put the farthest atom 0.30 Å from its measured place."], "notes_on_the_results": {"notes": ["Relaxed LaOBr: space group P4/nmm, 6 atoms in the primitive cell, 24.62 Å³ per atom, 5.28 g/cm³", "Neighbours: La has 4 O at 2.38 Å and 4 Br at 3.32 Å [1 more Br at 4.09 Å]. O has 4 La at 2.38 Å. Br has 4 La at 3.32 Å. The shortest La–La distance is 3.79 Å.", "The strongest bonds, judged by their lengths, form layers, and the shortest contact between those is Br–Br at 4.25 Å.", "DFT ends in this structure from a learned potential's guess, which lay near the starting structure.", "Formation energy: −2.990 eV per atom, from double hcp La (space group P6_3/mmc), O₂ molecules and solid Br₂ (space group Cmce).", "Magnetism: no moments survive from a start with parallel spins.", "Band gap (PBE): 3.93 eV, direct, at Γ."]}, "run_times": {"this_calculation": ["VASP, PBE single point (6 atoms, 75 k-points, spin-polarised, light settings): 26 s on 16 vCPUs (AMD EPYC).", "The learned potential PET-OMat, finite-difference Hessian to precondition DFT's relaxation, 3 runs (6 atoms): 8 to 9 s each on 4 vCPUs (Intel Xeon), summing to 25 s.", "VASP, PBE relaxation, 3 runs (6 atoms): from 98 s (32 k-points, 5 steps) to 2.5 min (128 k-points, 5 steps) on 16 vCPUs (AMD EPYC), summing to 6.5 min.", "VASP, PBE single point with band energies (6 atoms, 64 k-points, bands at 66 k-points): 55 s on 16 vCPUs (AMD EPYC).", "Together these used 2.1 vCPU-hours."]}}